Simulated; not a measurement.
{"formula": "MnCu4Au", "space_group": "F-43m", "property": "relaxed structure and formation energy", "method": {"name": "r²SCAN", "program": "dft", "known_error": "On magnetic metals in our tests, it missed measured formation enthalpies by 0.08 eV per atom and volumes by 2% on average. Its competing phases and elements may have used any of our builds. Put on one zero, their energies agreed within 0.13 meV per atom in nine of ten, but about one magnetic run in fifty ended in another state."}, "notes": ["A learned potential took the relaxation's first steps, and DFT finished it. No distortion of lower symmetry was looked for, except any that an order of spins or orbitals brings, so the crystal may be unstable against one.", "The values with spin–orbit coupling rest on a further run, with no atom moved and the spins started along c. All the others leave it out.", "The hull is built from a list of measured and predicted phases of these elements, in the same method. Most of those were relaxed by a learned potential and then loosely by DFT, which in a few left the potential's cell as it was.", "In our tests the cohesive energies of 22 transition metals missed by 0.4 eV per atom on average, and a compound carries its elements' errors in proportion.", "The states at the Fermi level are averaged over about 0.1 eV.", "The formation energy is relative to antiferromagnetic δ-Mn (lower in r²SCAN than its usual form), fcc Cu and fcc Au.", "Our list of phases has no other structure of this formula, so none was compared.", "r²SCAN can give a metal moments that are too large, or that the real one lacks, and can choose the wrong order."], "caution": "Some of these results are doubtful; see the notes after them.", "structure": {"cell": {"a": 6.818}, "sites": [["Mn", "4a", 0, 0, 0], ["Cu", "16e", 0.6251, 0.6251, 0.6251], ["Au", "4c", 0.25, 0.25, 0.25]], "relaxed_in": "r²SCAN", "before_relaxation": {"source": "a calculated one from the Alexandria database", "space_group": "F-43m", "cell": {"a": 6.881}, "sites": [["Mn", "4a", 0, 0, 0], ["Cu", "16e", 0.6252, 0.6252, 0.6252], ["Au", "4c", 0.25, 0.25, 0.25]]}}, "values": {"formation_energy_eV_per_atom": -0.057, "energy_above_hull_meV_per_atom": 58, "cohesive_energy_eV_per_atom": 3.76, "band_gap_eV": 0.0, "states_at_fermi_level_per_eV_per_atom": 0.39, "unenhanced_sommerfeld_coefficient_mJ_per_K2_per_mol_of_atoms": 0.91, "density_g_per_cm3": 10.6, "volume_Å3_per_atom": 13.21, "magnetic_order": "antiferromagnetic", "kind_of_order_is_decided_in_this_method": true, "net_moment_μB_per_formula_unit": 0.0, "formation_energy_with_spin_orbit_eV_per_atom": -0.063, "band_gap_with_spin_orbit_eV": 0.0, "states_at_fermi_level_with_spin_orbit_per_eV_per_atom": 0.39, "dimensions_of_bonding": 3, "is_polar": false, "nearest_neighbours_Å": {"Cu–Cu": 2.41, "Cu–Au": 2.83, "Mn–Cu": 2.83}, "neighbours": {"Mn": "12 Cu at 2.83 Å and 4 Au at 2.95 Å", "Cu": "6 Cu at 2.41 Å, 3 Mn at 2.83 Å and 3 Au at 2.83 Å [icosahedron]", "Au": "12 Cu at 2.83 Å and 4 Mn at 2.95 Å"}, "lowest_mixture_of_other_formulas": [{"formula": "Cu", "share_of_atoms": 0.667}, {"formula": "MnAu", "space_group": "P4/mmm", "share_of_atoms": 0.333, "formation_energy_eV_per_atom": -0.345, "structure_is_from": "the Materials Project"}], "energy_above_that_mixture_meV_per_atom": 58}, "notes_on_the_results": {"notes": ["In its magnetic order, a distortion strains the crystal by up to 0.2% and shifts atoms by up to 0.03 Å, which is averaged out in the structure that is given."]}, "run_times": {"relaxation_and_ground_state": ["The learned potential PET-OMat, first guess at the structure, which DFT may not use (6 atoms): 9 s on 4 vCPUs (AMD EPYC).", "r²SCAN single point, 6 runs (spin-polarised): from 10 s (6 atoms, 5×5×5 k-mesh) to 45 s (12 atoms, 256 k-points, light settings) on 4 vCPUs (Intel Xeon), summing to 2.8 min.", "r²SCAN single point, 5 runs (spin-polarised): from 20 s (24 atoms, 128 k-points, light settings) to 92 s (24 atoms, 432 k-points) on 16 vCPUs, summing to 3.3 min.", "r²SCAN relaxation (6 atoms, 8×8×8 k-mesh, spin-polarised, 4 steps): 16 s on 4 vCPUs (Intel Xeon).", "r²SCAN relaxation, 2 runs (spin-polarised, 4 steps): 55 s (12 atoms, 864 k-points) and 66 s (24 atoms, 128 k-points) on 16 vCPUs (Intel Xeon).", "r²SCAN single point with band energies (24 atoms, 432 k-points, bands at 102 k-points, spin-polarised): 84 s on 16 vCPUs (AMD EPYC).", "r²SCAN single point with density of states (24 atoms, 72 k-points, 576-point k-mesh for the density of states, spin-polarised): 36 s on 16 vCPUs (AMD EPYC).", "r²SCAN+SOC single point with density of states (24 atoms, 72 k-points, 576-point k-mesh for the density of states): 99 s on 16 vCPUs (AMD EPYC).", "Together these used 2.6 vCPU-hours."]}}